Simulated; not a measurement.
{"material": "Al0.67Sc0.33N with Y on 16.7% of the cation sites, as a (0001) film at 0% biaxial strain", "series": ["Wurtzites with 8 Y on cation sites, in a cell of 48 formula units, as a film at 0% strain: the host changes", "Al0.67Sc0.33N with 8 X on cation sites, in a cell of 48 formula units, as a film at 0% strain: the element X changes", "Al0.67Sc0.33N with n Y on cation sites, in a cell of 48 formula units, as a film at 0% strain: the number n changes", "Al0.67Sc0.33N with 8 Y on cation sites, in a cell of 48 formula units, as a film: the strain changes"], "method": "Plane-wave PAW DFT in our DFT code, with static nuclei, in a neutral periodic cell of 48 formula units, Al24Sc16Y8N48. Structures were searched with the learned potential PET-MAD, which also proposed the steps, and relaxed on r²SCAN+rVV10's forces at the k-point (¼, ¼, ¼). Values in r²SCAN, PBEsol and LDA are each relaxed again in that functional, on its own lattice, and HSE06's are single points on the r²SCAN+rVV10 structures. Energies, gaps and charges are taken on four k-points that include Γ, after a search for lower electronic states, which also tries spin in the main method, and in the others if the gap is narrow. A gap is between the last filled and the first empty level there, a defect's included. The smooth cutoff is centred at 570 eV, or 510 eV in HSE06. The film is a bulk cell with no surfaces, whose plane is held at this strain from the same composition's stress-free wurtzite phase (positive is tensile). Its height is free. The cations are in one fixed quasi-random arrangement. Coordinations are Hoppe's effective ones, with their weighted bond lengths. The layered structure is the wurtzite's own cell, relaxed with each column's mean buckling held at zero, so it needn't be a minimum. Two cells' levels are lined up by the mean electrostatic potential at their N atoms. There is no vibrational, surface or interface energy.", "known_errors": ["The checks against measurements give mean differences, for r²SCAN+rVV10 unless another method is named. Our marks were set beforehand. A value's is in brackets, and changes between compositions or stresses have to be within 50% of their size, with 80% going the right way.", "The lattice constant a, against AlScN and GaScN films: 0.8% off on 13 values (mark 1%); the changes are 31% off; 9 of 9 go the right way. This met our marks.", "The ratio c/a, against AlScN, AlBN, GaScN and ZnMgO films: 0.9% off on 20 values (mark 1.5%); the changes are 33% off; 12 of 12 go the right way. This met our marks.", "The HSE06 gap, against AlScN, AlBN, AlYN and ZnMgO films: 12% off on 13 values (mark 10%); the changes are 39% off; 7 of 8 go the right way. This missed our marks.", "The dopant's share past which rock salt is lower than wurtzite, against where it first appears in films: 33% off on 4 values (mark 25%). This missed our marks. It's 49% against 35 to 40% in AlScN, 37% against 58% in ZnMgO, and 19% against 30% in AlCrN.", "Other dopants weren't checked, nor the effects of vacancies or strain.", "VASP's r²SCAN+rVV10 differs by 1% on 7 energies (of 339 meV per formula unit on average).", "In undoped crystals, on 33 energies (of 350 meV per formula unit on average), the differences from the RPA are 3% for r²SCAN+rVV10, 5% for r²SCAN, 9% for PBEsol, 6% for LDA and 4% for HSE06.", "A doped cell's stress-free phases are searched twice, the second time harder. So a lower form may remain.", "Another quasi-random arrangement of the dopants changed 36 energies between phases by 5% on average, and 27 meV per formula unit at most."], "energy_over_the_wurtzite_phase_meV_per_formula_unit": {"layered hexagonal (held flat)": {"r²SCAN+rVV10": 174.9, "r²SCAN": 187.8, "PBEsol": 132.2, "LDA": 123.9, "HSE06": 172.3, "methods_agree_on_the_sign": "yes"}}, "lowest_of_these": {"r²SCAN+rVV10": "wurtzite", "r²SCAN": "wurtzite", "PBEsol": "wurtzite", "LDA": "wurtzite", "HSE06": "wurtzite"}, "changes": {"from": "Al0.67Sc0.33N with Y on 16.7% of the cation sites, stress-free", "the layered hexagonal (held flat) phase's energy over the wurtzite phase's, in meV per formula unit": {"r²SCAN+rVV10": 85.6, "r²SCAN": 90.1, "PBEsol": 74.1, "LDA": 69.9, "HSE06": 86.8, "methods_agree_on_the_sign": "yes"}, "the wurtzite phase's gap, in eV": {"r²SCAN+rVV10": 0.0, "r²SCAN": 0.0, "PBEsol": -0.01, "LDA": -0.01, "HSE06": 0.0, "methods_agree_on_the_sign": "too close to tell"}, "the wurtzite phase's last filled and first empty levels, in eV": {"HSE06": [0.0, 0.0]}}, "phases": {"wurtzite": {"search": "PET-MAD relaxed 17 starts, of which 17 kept this phase, and r²SCAN+rVV10 refined 1.", "r²SCAN+rVV10": {"a_A": 3.404, "c_A": 5.007, "c_over_a": 1.471, "mean_u": 0.4088, "least_and_most_buckling_of_a_column_A": [0.22, 0.64], "volume_per_cation_site_A3": 25.12, "by_element": {"Al": {"coordination": 3.9, "bond_A": 1.92, "bader_charge_e": 2.48}, "Sc": {"coordination": 4.0, "bond_A": 2.102, "bader_charge_e": 1.88}, "Y": {"coordination": 4.1, "bond_A": 2.234, "bader_charge_e": 1.97}, "N": {"coordination": 3.6, "bond_A": 1.994, "bader_charge_e": -2.2}}, "mean_stress_in_the_plane_GPa": 0.0}, "r²SCAN": {"a_A": 3.404, "c_A": 5.036}, "PBEsol": {"a_A": 3.413, "c_A": 4.954}, "LDA": {"a_A": 3.392, "c_A": 4.883}, "gap_eV": {"r²SCAN+rVV10": 3.12, "r²SCAN": 3.17, "PBEsol": 2.64, "LDA": 2.53, "HSE06": 3.97}}, "layered hexagonal (held flat)": {"r²SCAN+rVV10": {"a_A": 3.404, "c_A": 4.639, "c_over_a": 1.363, "mean_u": 0.5, "least_and_most_buckling_of_a_column_A": [0.0, 0.0], "volume_per_cation_site_A3": 23.28, "by_element": {"Al": {"coordination": 3.5, "bond_A": 1.887, "bader_charge_e": 2.5}, "Sc": {"coordination": 4.4, "bond_A": 2.086, "bader_charge_e": 1.86}, "Y": {"coordination": 4.6, "bond_A": 2.212, "bader_charge_e": 1.94}, "N": {"coordination": 3.6, "bond_A": 1.977, "bader_charge_e": -2.19}}, "mean_stress_in_the_plane_GPa": -16.1}, "r²SCAN": {"a_A": 3.404, "c_A": 4.668}, "PBEsol": {"a_A": 3.413, "c_A": 4.595}, "LDA": {"a_A": 3.392, "c_A": 4.54}, "gap_eV": {"r²SCAN+rVV10": 1.35, "r²SCAN": 1.4, "PBEsol": 0.92, "LDA": 0.85, "HSE06": 2.04}, "last_filled_and_first_empty_levels'_shifts_from_the_wurtzite_phase_eV": {"HSE06": [1.15, -0.78]}}}, "r²SCAN+rVV10_structure_of_the_wurtzite_phase": {"cell_A": [[10.212, 0.0, 0.0], [0.0, 11.792, 0.0], [0.0, 0.0, 10.014]], "fractional_positions": {"Al": "0.0011 0.0094 0.0063; 0.1652 0.2387 0.0151; 0.9900 0.1540 0.2501; 0.9940 0.0063 0.5037; 0.9971 0.1536 0.7569; 0.1600 0.9299 0.2558; 0.0053 0.5065 0.5107; 0.0012 0.6788 0.7671; 0.1583 0.9247 0.7553; 0.3459 0.1629 0.2585; 0.5069 0.4051 0.2675; 0.5153 0.2487 0.5015; 0.3412 0.4950 0.0210; 0.4961 0.7544 0.0091; 0.5024 0.9206 0.2537; 0.4928 0.7518 0.5012; 0.4913 0.9163 0.7586; 0.8402 0.2386 0.0048; 0.6675 0.1691 0.2476; 0.8317 0.2392 0.5017; 0.6731 0.1572 0.7600; 0.8331 0.9307 0.2517; 0.6653 0.4944 0.5037; 0.8425 0.9271 0.7639", "Sc": "0.1692 0.4089 0.2330; 0.0008 0.4914 0.9951; 0.1697 0.7628 0.9861; 0.1641 0.7597 0.5081; 0.3256 0.0000 0.0063; 0.4946 0.2493 0.9951; 0.3357 0.9927 0.4865; 0.3309 0.1577 0.7410; 0.4975 0.4080 0.7279; 0.3360 0.6793 0.2369; 0.3370 0.5077 0.4764; 0.3340 0.6709 0.7529; 0.6641 0.0017 0.9907; 0.8329 0.4005 0.2602; 0.8301 0.7665 0.9966; 0.6558 0.6682 0.2474", "Y": "0.1610 0.2418 0.4785; 0.1767 0.4141 0.7553; 0.0024 0.6717 0.2345; 0.6655 0.0122 0.5003; 0.8417 0.3989 0.7293; 0.6626 0.4917 0.9959; 0.8336 0.7557 0.4969; 0.6611 0.6759 0.7437", "N": "0.9988 0.0010 0.1946; 0.1668 0.2261 0.2137; 0.9739 0.1560 0.4367; 0.1552 0.4276 0.4519; 0.9995 0.9997 0.6963; 0.1488 0.2328 0.7006; 0.0029 0.1664 0.9513; 0.1824 0.4048 0.9917; 0.9938 0.4875 0.1973; 0.1755 0.7795 0.1941; 0.0096 0.6576 0.4562; 0.1481 0.9315 0.4447; 0.0066 0.5255 0.7091; 0.1571 0.7625 0.7269; 0.9982 0.6691 0.9645; 0.1505 0.9344 0.9429; 0.3356 0.0034 0.2212; 0.5007 0.2486 0.2049; 0.3640 0.1663 0.4506; 0.5127 0.4063 0.4607; 0.3282 0.9864 0.7032; 0.5187 0.2305 0.6943; 0.3201 0.1679 0.9511; 0.4751 0.4147 0.9375; 0.3541 0.4936 0.2167; 0.4998 0.7697 0.1949; 0.3356 0.6830 0.4486; 0.5021 0.9009 0.4397; 0.3419 0.5097 0.6817; 0.4858 0.7700 0.6889; 0.3438 0.6566 0.9724; 0.4882 0.9053 0.9468; 0.6620 0.0071 0.2117; 0.8344 0.2292 0.1921; 0.6719 0.1926 0.4329; 0.8410 0.4133 0.4788; 0.6637 0.9931 0.7321; 0.8333 0.2100 0.6883; 0.6772 0.1736 0.9471; 0.8429 0.3919 0.9543; 0.6596 0.4866 0.2196; 0.8189 0.7720 0.2136; 0.6445 0.6549 0.4662; 0.8474 0.9321 0.4390; 0.6639 0.4943 0.6992; 0.8515 0.7689 0.7284; 0.6547 0.6799 0.9706; 0.8470 0.9371 0.9515"}}, "run_times": ["one phase's search with PET-MAD, and its r²SCAN+rVV10 relaxations in our DFT code, 2 runs (96 atoms): 206 to 239 s each on 8 vCPUs (AMD EPYC).", "one phase's r²SCAN+rVV10 relaxations in our DFT code as a clamped film, with starts and steps from PET-MAD (96 atoms): 325 s on 8 vCPUs (Intel Xeon).", "one route's r²SCAN+rVV10 relaxations and elastic bands in our DFT code, with starts and steps from PET-MAD (96 atoms): 956 s on 8 vCPUs (AMD EPYC 9755).", "r²SCAN+rVV10 single points in our DFT code, with a search for lower electronic states and Bader charges (96 atoms): 669 s on 8 vCPUs (AMD EPYC 9755).", "the phases, bands and saddle relaxed again in r²SCAN, in our DFT code, with steps from PET-MAD (96 atoms): 561 s on 8 vCPUs (AMD EPYC 9755).", "r²SCAN single points in our DFT code, with a search for lower electronic states (96 atoms): 289 s on 8 vCPUs (AMD EPYC 9755).", "the phases, bands and saddle relaxed again in PBEsol, in our DFT code, with steps from PET-MAD (96 atoms): 388 s on 8 vCPUs (AMD EPYC 9755).", "PBEsol single points in our DFT code, with a search for lower electronic states (96 atoms): 50 s on 8 vCPUs (AMD EPYC 9755).", "the phases, bands and saddle relaxed again in LDA, in our DFT code, with steps from PET-MAD (96 atoms): 608 s on 8 vCPUs (AMD EPYC 9755).", "LDA single points in our DFT code, with a search for lower electronic states (96 atoms): 49 s on 8 vCPUs (AMD EPYC 9755).", "HSE06 single points in our DFT code, with a search for lower electronic states (96 atoms): 62 s on one H100."]}